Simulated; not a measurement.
{"formula": "Mo3Se4S2", "space_group": "P3m1", "property": "surface energy and band edges", "of": {"face": "(0 0 0 1)", "terminations": ["Se, with Mo at 1.67 Å, Se at 3.35 Å and S at 7.11 Å beneath it as cut", "Se, with Mo at 1.67 Å, Se at 3.35 Å and S at 6.51 Å beneath it as cut"]}, "method": {"name": "r²SCAN+rVV10 on a slab, with HSE06 for the band edges that are marked so", "program": "dft", "known_error": "In our tests on ten faces, ionisation energies were on average 0.4 eV off in HSE06 and 0.8 in r²SCAN, and up to 1.1 and 1.7 too low (MgO), and seven faces' affinities 0.3 and 0.4 eV off on average, and up to 0.9 and 1.2; the surface energy is untested."}, "notes": ["Layers, chains or molecules can stay where they began, with forces under the limit, so the outer atoms' moves are unsure.", "The cut breaks no bond between nearest neighbours.", "The slab's two sides differ, so its energy and stress are their means, and any pair of numbers is in the order of the terminations.", "The slab is bare and stoichiometric. A learned potential (PET-OMat) chose its cut, and r²SCAN+rVV10 relaxed it from the crystal's own positions, with its middle held. A reconstruction may have been missed."], "caution": "Some of these results are doubtful; see the notes after them.", "structure": {"cell": {"a": 3.258, "c": 19.924}, "sites": [["Mo", "1a", 0, 0, 0], ["Mo", "1a", 0, 0, 0.3496], ["Mo", "1b", "1/3", "2/3", 0.6691], ["Se", "1a", 0, 0, 0.5852], ["Se", "1a", 0, 0, 0.7532], ["Se", "1b", "1/3", "2/3", 0.084], ["Se", "1b", "1/3", "2/3", 0.916], ["S", "1b", "1/3", "2/3", 0.2729], ["S", "1b", "1/3", "2/3", 0.4265]], "relaxed_in": "r²SCAN+rVV10", "starting_structure": "a calculated one from the Alexandria database", "slab": {"atoms": 18, "thickness_A": 39.8, "surface_cell": {"a": 3.26, "b": 3.26, "gamma": 120.0}}}, "values": {"mean_surface_energy_J_per_m2": 0.2, "cleavage_energy_meV_per_A2": 25.0, "ionisation_energy_eV": [5.38, 5.29], "electron_affinity_eV": [4.83, 4.73], "ionisation_energy_hse06_eV": [5.58, 5.49], "electron_affinity_hse06_eV": [4.71, 4.63], "mean_tensile_surface_stress_averaged_over_directions_N_per_m": 0.0, "outer_atoms_move_out_from_slab_middle_A": [{"Se": 0.04}, {"Se": 0.01}]}, "ground_state": {"method": "r²SCAN+rVV10", "program": "dft", "energy_above_hull_meV_per_atom": 20, "magnetic_order": "none"}, "notes_on_the_results": {"notes": ["Those differ slightly, which adds to the error of any difference between the runs, and can by itself fail a check.", "Another cut of this face gives 0.13 J/m², as the mean of its two sides.", "The remaining notes are on the crystal's structure and ground state.", "The crystal lies 20 meV per atom above another structure of this formula, one from our own calculations in space group Cmcm.", "At its size, the gap in r²SCAN+rVV10 is typically 20 to 40% too narrow, by our tests, and can be under half the real one."]}, "run_times": {"this_property": ["The learned potential PET-OMat, first guess at the structure, which DFT may not use (9 atoms): 9 s on 4 vCPUs (AMD EPYC).", "The learned potential PET-OMat, screening and relaxations of candidate slabs (at most 128 atoms, 15 faces): 5.6 min on 16 vCPUs (AMD EPYC).", "r²SCAN+rVV10 single point, 9 runs: from 7 s (9 atoms, 25 k-points, cell with vacuum) to 23 s (18 atoms, 81 k-points, cell with vacuum) on 4 vCPUs (AMD EPYC), summing to 2.0 min.", "r²SCAN+rVV10 relaxation in a fixed cell, 2 runs (9 atoms, 49 k-points, cell with vacuum): 8 s (2 steps) and 12 s (4 steps) on 4 vCPUs (AMD EPYC).", "r²SCAN+rVV10 relaxation in a fixed cell, 2 runs (18 atoms, 49 k-points, cell with vacuum, 2 steps): 10 s each on 16 vCPUs (AMD EPYC).", "r²SCAN+rVV10 single point with band energies, 2 runs (18 atoms, 81 k-points, bands at 19 k-points, cell with vacuum): 15 s each on 16 vCPUs (AMD EPYC).", "r²SCAN+rVV10 single point with band energies (9 atoms, 144 k-points, bands at 1 k-point): 9 s on 4 vCPUs (AMD EPYC).", "HSE06 single point with band energies (9 atoms, 144 k-points, bands at 3 k-points): 52 s on 16 vCPUs (AMD EPYC).", "HSE06 single point (9 atoms, 144 k-points): 87 s on 16 vCPUs (AMD EPYC).", "HSE06 single point, 2 runs (9 atoms, 25 k-points, cell with vacuum): 13 to 15 s each on 16 vCPUs (AMD EPYC).", "Together these used 2.6 vCPU-hours.", "These runs were for 2 cuts of its faces together."]}}